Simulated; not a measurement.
{"series": "AlN with 16 Sc on cation sites, in a cell of 48 formula units, as a film", "what_changes": "the strain", "about": "These values are gathered from the members' own records, and the series may have further members that aren't given here. A pair of members is compared in the methods that have both. The methods disagree on it if two put it in opposite orders, each by more than any stated margin, and it's otherwise too close to tell if one is within that margin. Signs are counted likewise. A percentage is null where the mean size is within the margin. Agreement between methods doesn't show that they're right.", "quantities": [{"quantity": "the wurtzite phase's gap, in eV", "methods_and_checks": ["DFT, from structures that the learned potential PET-MAD proposed. Each semilocal functional has its own relaxations, and any other method is a single point on those of r²SCAN+rVV10. A film is a bulk cell, strained from its own composition's stress-free wurtzite phase. The gap counts a defect's level. The nearest checks against measurements follow. The HSE06 gap, against AlScN, AlBN, AlYN and ZnMgO films: 12% off on 13 values (mark 10%); the changes are 39% off; 7 of 8 go the right way. This missed our marks."], "members": [{"member": "-3%", "r²SCAN+rVV10": 3.96, "r²SCAN": 3.98, "PBEsol": 3.52, "LDA": 3.49, "HSE06": 4.86}, {"member": "-2%", "r²SCAN+rVV10": 3.93, "r²SCAN": 3.96, "PBEsol": 3.48, "LDA": 3.45, "HSE06": 4.85}, {"member": "-1%", "r²SCAN+rVV10": 3.87, "r²SCAN": 3.89, "PBEsol": 3.41, "LDA": 3.37, "HSE06": 4.79}, {"member": "0%", "r²SCAN+rVV10": 3.7, "r²SCAN": 3.75, "PBEsol": 3.19, "LDA": 3.14, "HSE06": 4.58}, {"member": "1%", "r²SCAN+rVV10": 3.45, "r²SCAN": 3.51, "PBEsol": 2.93, "LDA": 2.84, "HSE06": 4.32}, {"member": "2%", "r²SCAN+rVV10": 3.17, "r²SCAN": 3.24, "PBEsol": 2.63, "LDA": 2.52, "HSE06": 4.03}, {"member": "3%", "r²SCAN+rVV10": 2.87, "r²SCAN": 2.97, "PBEsol": 2.3, "LDA": 2.17, "HSE06": 3.73}], "agreement": {"margin": 0.03, "all methods": {"on_each_member's_sign": {"agree": 7, "disagree": 0}, "on_each_pair's_order": {"agree": 20, "disagree": 0, "too_close_to_tell": 1}}, "r²SCAN against r²SCAN+rVV10": {"on_each_member's_sign": {"agree": 7, "disagree": 0}, "on_each_pair's_order": {"agree": 20, "disagree": 0, "too_close_to_tell": 1}, "mean_difference": 0.05, "mean_absolute_difference_as_percent_of_the_mean_size": 1.4, "mean_absolute_difference_in_changes_between_members_as_percent_of_their_mean_size": 7.1}, "PBEsol against r²SCAN+rVV10": {"on_each_member's_sign": {"agree": 7, "disagree": 0}, "on_each_pair's_order": {"agree": 20, "disagree": 0, "too_close_to_tell": 1}, "mean_difference": -0.499, "mean_absolute_difference_as_percent_of_the_mean_size": 14.0, "mean_absolute_difference_in_changes_between_members_as_percent_of_their_mean_size": 12.1}, "LDA against r²SCAN+rVV10": {"on_each_member's_sign": {"agree": 7, "disagree": 0}, "on_each_pair's_order": {"agree": 20, "disagree": 0, "too_close_to_tell": 1}, "mean_difference": -0.567, "mean_absolute_difference_as_percent_of_the_mean_size": 15.9, "mean_absolute_difference_in_changes_between_members_as_percent_of_their_mean_size": 21.9}, "HSE06 against r²SCAN+rVV10": {"on_each_member's_sign": {"agree": 7, "disagree": 0}, "on_each_pair's_order": {"agree": 20, "disagree": 0, "too_close_to_tell": 1}, "mean_difference": 0.887, "mean_absolute_difference_as_percent_of_the_mean_size": 24.9, "mean_absolute_difference_in_changes_between_members_as_percent_of_their_mean_size": 6.3}}}, {"quantity": "the barrier to uniform reversal by the layered hexagonal structure, in meV per formula unit", "methods_and_checks": ["DFT, from structures that the learned potential PET-MAD proposed. Each semilocal functional has its own relaxations, and any other method is a single point on those of r²SCAN+rVV10. A film is a bulk cell, strained from its own composition's stress-free wurtzite phase. A barrier is its top over the starting state, so it leaves out the larger climb from any lower structure on the way. Barriers have no measured values. The nearest checks against measurements follow, for r²SCAN+rVV10. The steepest slope of a uniform reversal's energy against its polarisation, in stress-free cells, against alloy films' coercive fields: 4.0 times as large on 9 values (mark 50%). This missed our marks. In clamped AlScN it's 6 times. Films switch by nuclei and moving walls. That slope's relative changes, against those of coercive fields: the changes are 39% off; 12 of 14 go the right way. This met our marks."], "members": [{"member": "-3%", "r²SCAN+rVV10": 467.8, "r²SCAN": 476.7, "PBEsol": 417.3, "LDA": 415.9, "HSE06": 462.3}, {"member": "-2%", "r²SCAN+rVV10": 378.6, "r²SCAN": 389.2, "PBEsol": 330.1, "LDA": 325.5, "HSE06": 374.9}, {"member": "-1%", "r²SCAN+rVV10": 299.1, "r²SCAN": 310.7, "PBEsol": 253.0, "LDA": 246.0, "HSE06": 296.8}, {"member": "0%", "r²SCAN+rVV10": 228.8, "r²SCAN": 240.8, "PBEsol": 185.4, "LDA": 176.7, "HSE06": 227.4}, {"member": "1%", "r²SCAN+rVV10": 166.7, "r²SCAN": 178.9, "PBEsol": 126.6, "LDA": 116.9, "HSE06": 166.0}, {"member": "2%", "r²SCAN+rVV10": 112.3, "r²SCAN": 124.1, "PBEsol": 76.2, "LDA": 66.2, "HSE06": 112.1}, {"member": "3%", "r²SCAN+rVV10": 65.2, "r²SCAN": 76.2, "PBEsol": 34.0, "LDA": 24.6, "HSE06": 65.4}], "agreement": {"margin": 2.0, "all methods": {"on_each_member's_sign": {"agree": 7, "disagree": 0}, "on_each_pair's_order": {"agree": 21, "disagree": 0}}, "r²SCAN against r²SCAN+rVV10": {"on_each_member's_sign": {"agree": 7, "disagree": 0}, "on_each_pair's_order": {"agree": 21, "disagree": 0}, "mean_difference": 11.2, "mean_absolute_difference_as_percent_of_the_mean_size": 4.5, "mean_absolute_difference_in_changes_between_members_as_percent_of_their_mean_size": 0.7}, "PBEsol against r²SCAN+rVV10": {"on_each_member's_sign": {"agree": 7, "disagree": 0}, "on_each_pair's_order": {"agree": 21, "disagree": 0}, "mean_difference": -42.3, "mean_absolute_difference_as_percent_of_the_mean_size": 17.2, "mean_absolute_difference_in_changes_between_members_as_percent_of_their_mean_size": 4.7}, "LDA against r²SCAN+rVV10": {"on_each_member's_sign": {"agree": 7, "disagree": 0}, "on_each_pair's_order": {"agree": 21, "disagree": 0}, "mean_difference": -49.5, "mean_absolute_difference_as_percent_of_the_mean_size": 20.2, "mean_absolute_difference_in_changes_between_members_as_percent_of_their_mean_size": 2.9}, "HSE06 against r²SCAN+rVV10": {"on_each_member's_sign": {"agree": 7, "disagree": 0}, "on_each_pair's_order": {"agree": 21, "disagree": 0}, "mean_difference": -1.94, "mean_absolute_difference_as_percent_of_the_mean_size": 0.8, "mean_absolute_difference_in_changes_between_members_as_percent_of_their_mean_size": 1.4}}}, {"quantity": "the barrier on the lowest free path found, in meV per formula unit", "methods_and_checks": ["DFT, from structures that the learned potential PET-MAD proposed. Each semilocal functional has its own relaxations, and any other method is a single point on those of r²SCAN+rVV10. A film is a bulk cell, strained from its own composition's stress-free wurtzite phase. A barrier is its top over the starting state, so it leaves out the larger climb from any lower structure on the way. On a free path the rows of atoms needn't reverse in step, so its barrier depends on the cell's size. The main method is r²SCAN+rVV10. The other methods have only the saddle that is highest in the main one. Barriers have no measured values. The nearest checks against measurements follow, for r²SCAN+rVV10. The steepest slope of a uniform reversal's energy against its polarisation, in stress-free cells, against alloy films' coercive fields: 4.0 times as large on 9 values (mark 50%). This missed our marks. In clamped AlScN it's 6 times. Films switch by nuclei and moving walls. That slope's relative changes, against those of coercive fields: the changes are 39% off; 12 of 14 go the right way. This met our marks."], "members": [{"member": "-3%", "r²SCAN+rVV10": 68.8, "r²SCAN": 63.2, "PBEsol": 69.0, "LDA": 73.8, "HSE06": 61.2}, {"member": "-2%", "r²SCAN+rVV10": 70.1, "r²SCAN": 65.4, "PBEsol": 67.8, "LDA": 71.6, "HSE06": 63.3}, {"member": "-1%", "r²SCAN+rVV10": 66.5, "r²SCAN": 63.1, "PBEsol": 65.1, "LDA": 67.3, "HSE06": 62.0}, {"member": "0%", "r²SCAN+rVV10": 61.9, "r²SCAN": 59.3, "PBEsol": 59.9, "LDA": 61.2, "HSE06": 58.3}, {"member": "1%", "r²SCAN+rVV10": 55.3, "r²SCAN": 53.8, "PBEsol": 52.2, "LDA": 52.7, "HSE06": 52.5}, {"member": "2%", "r²SCAN+rVV10": 53.6, "r²SCAN": 52.6, "PBEsol": 48.8, "LDA": 48.2, "HSE06": 50.8}, {"member": "3%", "r²SCAN+rVV10": 39.9, "r²SCAN": 41.0, "PBEsol": 31.0, "LDA": 24.3, "HSE06": 38.5}], "agreement": {"margin": 2.0, "all methods": {"on_each_member's_sign": {"agree": 7, "disagree": 0}, "on_each_pair's_order": {"agree": 17, "disagree": 1, "too_close_to_tell": 3}}, "r²SCAN against r²SCAN+rVV10": {"on_each_member's_sign": {"agree": 7, "disagree": 0}, "on_each_pair's_order": {"agree": 18, "disagree": 0, "too_close_to_tell": 3}, "mean_difference": -2.53, "mean_absolute_difference_as_percent_of_the_mean_size": 4.8, "mean_absolute_difference_in_changes_between_members_as_percent_of_their_mean_size": 22.2}, "PBEsol against r²SCAN+rVV10": {"on_each_member's_sign": {"agree": 7, "disagree": 0}, "on_each_pair's_order": {"agree": 19, "disagree": 0, "too_close_to_tell": 2}, "mean_difference": -3.19, "mean_absolute_difference_as_percent_of_the_mean_size": 5.5, "mean_absolute_difference_in_changes_between_members_as_percent_of_their_mean_size": 26.6}, "LDA against r²SCAN+rVV10": {"on_each_member's_sign": {"agree": 7, "disagree": 0}, "on_each_pair's_order": {"agree": 19, "disagree": 0, "too_close_to_tell": 2}, "mean_difference": -2.43, "mean_absolute_difference_as_percent_of_the_mean_size": 7.6, "mean_absolute_difference_in_changes_between_members_as_percent_of_their_mean_size": 59.8}, "HSE06 against r²SCAN+rVV10": {"on_each_member's_sign": {"agree": 7, "disagree": 0}, "on_each_pair's_order": {"agree": 17, "disagree": 0, "too_close_to_tell": 4}, "mean_difference": -4.21, "mean_absolute_difference_as_percent_of_the_mean_size": 7.1, "mean_absolute_difference_in_changes_between_members_as_percent_of_their_mean_size": 21.4}}}, {"quantity": "the polarisation that reverses by the layered hexagonal structure, in μC/cm²", "methods_and_checks": ["DFT, from structures that the learned potential PET-MAD proposed. Each semilocal functional has its own relaxations, and any other method is a single point on those of r²SCAN+rVV10. A film is a bulk cell, strained from its own composition's stress-free wurtzite phase. The nearest checks against measurements follow, for r²SCAN+rVV10. The polarisation, against the remanent one of AlScN, AlBN, AlYN, AlGdN, GaScN and ZnMgO films: 7% off on 15 values (mark 10%); the changes are 37% off; 6 of 6 go the right way. This met our marks."], "members": [{"member": "-3%", "r²SCAN+rVV10": 129.2, "r²SCAN": 129.3, "PBEsol": 128.2, "LDA": 129.6}, {"member": "-2%", "r²SCAN+rVV10": 123.3, "r²SCAN": 123.6, "PBEsol": 122.1, "LDA": 123.2}, {"member": "-1%", "r²SCAN+rVV10": 117.2, "r²SCAN": 117.7, "PBEsol": 115.6, "LDA": 116.3}, {"member": "0%", "r²SCAN+rVV10": 110.5, "r²SCAN": 111.3, "PBEsol": 108.4, "LDA": 108.6}, {"member": "1%", "r²SCAN+rVV10": 103.2, "r²SCAN": 104.4, "PBEsol": 100.3, "LDA": 99.8}, {"member": "2%", "r²SCAN+rVV10": 95.1, "r²SCAN": 96.8, "PBEsol": 91.0, "LDA": 89.6}, {"member": "3%", "r²SCAN+rVV10": 85.9, "r²SCAN": 88.4, "PBEsol": 79.5, "LDA": 76.9}], "agreement": {"margin": 0.3, "all methods": {"on_each_member's_sign": {"agree": 7, "disagree": 0}, "on_each_pair's_order": {"agree": 21, "disagree": 0}}, "r²SCAN against r²SCAN+rVV10": {"on_each_member's_sign": {"agree": 7, "disagree": 0}, "on_each_pair's_order": {"agree": 21, "disagree": 0}, "mean_difference": 1.01, "mean_absolute_difference_as_percent_of_the_mean_size": 0.9, "mean_absolute_difference_in_changes_between_members_as_percent_of_their_mean_size": 5.3}, "PBEsol against r²SCAN+rVV10": {"on_each_member's_sign": {"agree": 7, "disagree": 0}, "on_each_pair's_order": {"agree": 21, "disagree": 0}, "mean_difference": -2.76, "mean_absolute_difference_as_percent_of_the_mean_size": 2.5, "mean_absolute_difference_in_changes_between_members_as_percent_of_their_mean_size": 11.6}, "LDA against r²SCAN+rVV10": {"on_each_member's_sign": {"agree": 7, "disagree": 0}, "on_each_pair's_order": {"agree": 21, "disagree": 0}, "mean_difference": -2.91, "mean_absolute_difference_as_percent_of_the_mean_size": 2.8, "mean_absolute_difference_in_changes_between_members_as_percent_of_their_mean_size": 20.7}}}]}